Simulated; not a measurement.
{"formula": "Rb2SnS3", "space_group": "C2/m", "property": "Mössbauer parameters", "of": {"nucleus": "119Sn"}, "method": {"name": "r²SCAN+rVV10", "program": "dft", "known_error": "In our tests its isomer shifts missed 27 measured ones by 0.12 mm/s on average, and its splittings were typically a quarter off, and too large for tin(II)."}, "notes": ["The parameters are for atoms at rest. Velocities are for the γ ray of 23.87 keV. The splitting has the sign of eQVzz, for the excited level's tabulated quadrupole moment Q of −132 mb (Stone, IAEA, INDC(NDS)-0833, 2021).", "The isomer shift is against CaSnO₃ or SnO₂, from the density at the nucleus by a straight line that is fitted to the measured shifts of 27 sites. How well it ranks similar crystals hasn't been tested.", "Spin–orbit coupling is left out, which can move the gradients at and beside Sn. In our tests it moved some heavy elements' by next to nothing, and Bi's in Bi₂Se₃ by over half.", "Where the asymmetry is near 1, the signs and Vzz's axis say little.", "The remaining notes are on the crystal's structure and ground state.", "The gap in r²SCAN+rVV10 is typically 20 to 30% too narrow, by our tests."], "values": {"sites": {"Sn": {"isomer_shift_mm_per_s": 1.29, "quadrupole_splitting_mm_per_s": 1.32, "Vzz_1e21_V_per_m2": -14.2, "asymmetry": 0.88, "Vzz_axis": "at 28° to its shortest bond (to S)"}}}, "structure": {"cell": {"a": 13.905, "b": 6.974, "c": 9.815, "beta": 125.46}, "sites": [["Rb", "4i", 0.0815, 0, 0.3648], ["Rb", "4i", 0.3173, 0, 0.1889], ["Sn", "4i", 0.3729, 0, 0.8062], ["S", "4g", 0, 0.2407, 0], ["S", "4i", 0.1924, 0, 0.7736], ["S", "4i", 0.3788, 0, 0.5729]], "relaxed_in": "r²SCAN+rVV10", "starting_structure": "a calculated one, made by putting other elements into a structure from the Materials Project or the Crystallography Open Database and relaxing it with the learned potential PET-OMat"}, "ground_state": {"method": "r²SCAN+rVV10", "program": "dft", "energy_above_hull_meV_per_atom": 0, "magnetic_order": "none"}, "notes_on_the_results": {"notes": ["By Löwdin's projections, Sn's valence shell holds 1.15 s and 2.04 p electrons, of which the p orbital along the axis of Vzz holds 0.71 electrons, and the two across it 0.66 each on average. These counts move charge from anions to cations, so they compare only between sites with like neighbours, and to about 0.03 electron. In our tests an imbalance of under 0.2 electron followed the gradient poorly. In a few test crystals an s electron was worth about +3.6 mm/s of shift, and a p electron −0.4."]}, "run_times": {"this_property": ["r²SCAN+rVV10 single point with electric field gradients (12 atoms, 108 k-points): 10 s on 16 vCPUs (Intel Xeon).", "r²SCAN+rVV10 single point (12 atoms, 108 k-points): 15 s on 16 vCPUs (Intel Xeon).", "Together these used 6.7 vCPU-minutes."]}}